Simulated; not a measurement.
{"formula": "Rb2O2", "space_group": "Immm", "property": "relaxed structure and formation energy", "method": {"name": "r²SCAN", "program": "dft", "known_error": "On oxides and halides in our tests, it missed measured formation enthalpies by 0.07 eV per atom and volumes by 1% on average. Its competing phases and elements may have used one too. Put on one zero, their energies agreed within 0.13 meV per atom in nine of ten, but about one magnetic run in fifty ended in another state."}, "notes": ["A learned potential took the relaxation's first steps, and DFT finished it. No distortion of lower symmetry was looked for, except any that an order of spins or orbitals brings, so the crystal may be unstable against one.", "The hull is built from a list of measured and predicted phases of these elements, in the same method. Most of those were relaxed by a learned potential and then loosely by DFT, which in a few left the potential's cell as it was.", "The formation energy is relative to bcc Rb and O₂ molecules.", "The gap in r²SCAN is typically 20 to 30% too narrow, by our tests."], "structure": {"cell": {"a": 4.178, "b": 5.993, "c": 7.061}, "sites": [["Rb", "4i", 0, 0, 0.2561], ["O", "4g", 0, 0.3744, 0]], "relaxed_in": "r²SCAN", "before_relaxation": {"source": "a calculated one from the Materials Project", "space_group": "Immm", "cell": {"a": 4.187, "b": 5.977, "c": 7.077}, "sites": [["Rb", "4i", 0, 0, 0.2563], ["O", "4g", 0, 0.3731, 0]]}}, "values": {"formation_energy_eV_per_atom": -1.125, "energy_above_hull_meV_per_atom": 0, "cohesive_energy_eV_per_atom": 2.92, "band_gap_eV": 2.26, "gap_is_direct": false, "least_direct_gap_eV": 2.35, "density_g_per_cm3": 3.81, "volume_Å3_per_atom": 22.1, "magnetic_order": "none", "dimensions_of_bonding": 3, "is_polar": false, "nearest_neighbours_Å": {"O–O": 1.51, "Rb–O": 2.81}, "neighbours": {"Rb": "6 O (4 at 2.81 and 2 at 2.88 Å)", "O": "1 O at 1.51 Å and 6 Rb (4 at 2.81 and 2 at 2.88 Å)"}, "shortest_distances_of_other_pairs_Å": {"Rb–Rb": 3.44}, "lowest_mixture_of_other_formulas": [{"formula": "Rb4(O2)3", "space_group": "R3c", "share_of_atoms": 0.625, "formation_energy_eV_per_atom": -1.016, "structure_is_from": "our own calculations"}, {"formula": "Rb2O", "space_group": "Fm-3m", "share_of_atoms": 0.375, "formation_energy_eV_per_atom": -1.059, "structure_is_from": "the Materials Project"}], "energy_above_that_mixture_meV_per_atom": -93}, "measured": ["Measured at an unlisted temperature: a = 4.201 Å, b = 5.983 Å and c = 7.075 Å (Wyckoff, Crystal Structures, volume 1, 1963; COD 9008990). The relaxed volume is 0.6% smaller. Only the cell is compared, since that entry's coordinates are uncertain.", "The measured highest Raman-active phonon that isn't an LO mode is 782 cm⁻¹, by Raman scattering (quoted by Tian et al., arXiv:1901.06784, 2019).", "Measured: density 3.8 g/cm³ (orthorhombic, 298 K).", "Measured: density 3.8 g/cm³.", "Measured: formation enthalpy -472 kJ/mol (298 K).", "Measured: formation enthalpy -472 kJ/mol, or -1.223 eV/atom (298 K).", "Measured: formation enthalpy -1.223 eV/atom (298 K)."], "notes_on_the_results": {"notes": ["The Rb₄(O₂)₃ in the mixture lies 6 meV per atom below a measured form, which is in space group I-43d (COD 1537464).", "Another structure of this formula, one built by analogy with a form of KO, in space group Cmce, lies 4 meV per atom above the crystal, which counts as a tie, and has nearly the same volume.", "The relaxed crystal is itself among the listed phases, one from the Materials Project, and the Materials Project or the COD lists a sample in its space group.", "No moments survive from a start with parallel spins.", "The band gap is indirect, from Γ to a point near k = (0, 0.26, 0). At their nearest, the two edges' k-points lie 0.27 Å⁻¹ apart. The least direct gap lies at a point near k = (0, 0.18, 0). Here k is in the reciprocal axes of the conventional cell."]}, "run_times": {"relaxation_and_ground_state": ["r²SCAN single point, 2 runs (4 atoms): 3 s (96 k-points, spin-polarised) and 7 s (500 k-points) on 4 vCPUs (AMD EPYC).", "r²SCAN relaxation (4 atoms, 96 k-points, 6 steps): 4 s on 4 vCPUs (AMD EPYC).", "r²SCAN single point with band energies, 2 runs (4 atoms, 96 k-points): 3 s (bands at 19 k-points) and 4 s (bands at 124 k-points) on 4 vCPUs (AMD EPYC).", "Together these used 84 vCPU-seconds."]}}